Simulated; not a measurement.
{"material": "A free film of cubic (Fm-3m) HfO2 with (110) faces, 8 layers of cations thick, at its crystal's own lattice, with 2 × (H2O taken up) on each face of the cell", "series": ["A free film of cubic (Fm-3m) HfO2 with (110) faces, 8 layers of cations thick, at its crystal's own lattice, with both faces ended alike. What changes is the ending.", "A free film of HfO2 with faces that come from the fluorite cube's {110}, 8 layers of cations thick, at its crystal's own lattice, with 2 × (H2O taken up) on each face of the cell. What changes is the phase and its face.", "A free film of a compound in the phase cubic (Fm-3m) with (110) faces, 8 layers of cations thick, at its crystal's own lattice, with 2 × (H2O taken up) on each face of the cell. What changes is the compound.", "A free film of cubic (Fm-3m) HfO2 with (110) faces, 8 layers of cations thick, at its crystal's own lattice, with n × (H2O taken up) on each face of the cell. What changes is the number n."], "method": "Plane-wave PAW DFT in VASP 6.6.1, with static nuclei and a 600 eV cutoff, on a neutral periodic film of Hf16O36H8 with 14 Å of vacuum and a dipole correction. It was cut from the crystal's r²SCAN+rVV10 structure (indexed on a cell of 5.040, 5.040 and 5.040 Å at 90.0°, 90.0° and 90.0°), with a face of 5.040 × 7.127 Å at 90.0°. Energies are on a 2×1 k-mesh that is shifted off Γ. Levels are on a 2×2 one with Γ, which can miss a band's edge, and so are HSE06's energies, as differences from r²SCAN+rVV10's. One-shot HSE06 is HSE06's energy and levels on r²SCAN+rVV10's orbitals, without self-consistency. There is no vibrational energy, substrate or electrode. The learned potential PET-MAD, with an electrostatic term of ours, relaxed 581 arrangements of a face on 1 cut of the crystal, with the inside held, and then 96 whole films. It also relaxed 4 starts made from the forms that like films take at another thickness or strain, in a smaller cell or in a like compound. With steps from PET-MAD, r²SCAN+rVV10 relaxed 11 structures, and this is the lowest. The others ended +0.00, +0.00, +0.14, +0.41, +0.61, +0.61, +0.65, +0.82, +0.98 and +0.98 eV from it. One that only DFT keeps may have little or no barrier against leaving its phase. No larger cell was searched, and no other phase unless this film or a like one fell into it. Every atom was free, with no symmetry. The other functionals' values are single points on that structure and on its crystal's. By our own marks, a film keeps its phase if at most a twentieth of its middle layers' bonds break, as few are new, and as vectors they lie within 0.11 Å of the crystal's on average. A bond that moves by over 1.2 Å counts as broken.", "known_errors": ["r²SCAN+rVV10's adsorption energies of water, with no vibrations, against 10 heats measured on oxides' powders: 39% off on average (our mark is 25%), and 10 are too large in size; the changes between them are 59% off (mark 50%), and 26 of 33 go the right way. This missed our marks.", "r²SCAN+rVV10's adsorption energies of water and ammonia, with no vibrations, against 6 from thermal desorption off single faces of TiO2 and MgO: 24% off on average (our mark is 25%), and 5 are too large in size; the changes between them are 40% off (mark 50%), and 6 of 6 go the right way. This met our marks.", "r²SCAN+rVV10's surface energies with water, against 7 measured on powders: 62% off on average (our mark is 25%), and 0 are too large in size; the changes between them are 92% off (mark 50%), and 13 of 17 go the right way. This missed our marks.", "The crystals' ionisation energies in HSE06, one-shot or self-consistent, against 9 from photoemission on oxides and GaN: 7% off on average (our mark is 10%), and 3 are too large in size; the changes between them are 71% off (mark 50%), and 24 of 27 go the right way. This missed our marks.", "A search with twice the effort, from another seed, found a lower form, by over 0.02 J/m², in 3 of 34 films with an ending or moved ions that keep their phase. The largest gain was 0.09 J/m², or 8% of their mean surface energy.", "The records give the forms so found, but a film with no such start may have missed as much.", "With hydrogen on the faces, the levels depend on which of several nearly tied arrangements is lowest. In 33 of our first 94 watered films with several forms, those within 0.1 eV of each other differed by over 0.5 eV in the vacuum's step, and by up to 1.9 eV, or 30% of an ionisation energy.", "In PBEsol, Quantum ESPRESSO's energies for each area differ from VASP's by 1.1% on average, in 82 of our bare films.", "On average over the 348 of our bare HfO2 films that had both, one-shot HSE06 differs from self-consistent HSE06 by 0.3% in the energy for each area, +0.05 eV (+0.6%) in the ionisation energy and +0.13 eV (+2.5%) in the gap.", "Another code, our DFT code, with its own PAW files, puts the polar, antipolar and tetragonal crystals' r²SCAN+rVV10 energies over the monoclinic's within 2.1 meV per cation of VASP's, and within 3.5%."], "doubts": ["Some of these results are doubtful; see the notes after them."], "thickness_at_the_crystal's_density_nm": 1.43, "r²SCAN+rVV10_phase": "Of the 96 bonds that its middle has as cut, it has broken 12, and it has made 0 new. As vectors they lie 0.60 Å from the crystal's. The coordination there is 6.8. So it has left its phase, as it was cut. Of the compound's crystals that we calculated, each turned and strained to fit, the nearest to its middle is polar orthorhombic (Pca2₁), with the atoms a root-mean-square 0.06 Å off, and the next is rhombohedral (R3), at 0.29 Å.", "energies": {"about": "The film's energy over that of its crystal and the gases, for the area of its two faces, so it's their mean. The cell takes up 4 H2O, as free molecules at 0 K.", "excess_energy_J_per_m2": {"r²SCAN+rVV10": -0.264, "r²SCAN": -0.434, "PBEsol": -0.408, "LDA": -0.461, "one-shot HSE06": -0.421}, "the_compound's_usual_phase": "monoclinic (P2₁/c)", "the_film's_energy_over_that_phase's_crystal_and_the_gases_meV_per_cation": {"r²SCAN+rVV10": 129.2, "r²SCAN": 111.7, "PBEsol": 89.0, "LDA": 36.8, "one-shot HSE06": 120.2}, "its_own_crystal's_part_of_that_meV_per_cation": {"r²SCAN+rVV10": 203.1, "r²SCAN": 233.2, "PBEsol": 203.4, "LDA": 166.0, "one-shot HSE06": 238.1}, "coverage": "5.57 × (H2O taken up) per nm²", "energy_of_the_change_from_the_bare_film_eV": {"for": "each (H2O taken up)", "r²SCAN+rVV10": -2.143, "r²SCAN": -1.991, "PBEsol": -1.863, "LDA": -2.216, "one-shot HSE06": -1.807, "methods_agree_on_the_sign": "yes"}}, "r²SCAN+rVV10_stress": {"about": "The film's stress beyond its crystal's, as the mean of its two faces. It's positive where a face would shrink, and x is along the cell's first axis.", "excess_stress_N_per_m": {"xx": -2.61, "yy": -4.02, "xy": -0.04}}, "levels_eV": {"the_top's_vacuum_over_the_bottom's": {"r²SCAN+rVV10": -0.01, "r²SCAN": -0.01, "PBEsol": -0.01, "LDA": -0.01}, "about_the_edges": "Against the vacuum beside each face. The film's own edges are its last filled and first empty levels, wherever in the film they lie.", "the_film's_own_edges": {"r²SCAN+rVV10": {"top": {"ionisation_energy": 5.81, "electron_affinity": 0.91}, "bottom": {"ionisation_energy": 5.82, "electron_affinity": 0.91}, "gap": 4.91}, "one-shot HSE06": {"top": {"ionisation_energy": 6.58, "electron_affinity": 0.76}, "bottom": {"ionisation_energy": 6.58, "electron_affinity": 0.76}, "gap": 5.82}}}, "r²SCAN+rVV10_structure": {"about": "Coordinations are Hoppe's effective ones, with their weighted bond lengths. An anion's charge is Bader's, with its hydrogens'. A face's anions are those down to 1.2 Å under its outer layer of cations.", "space_group_within_0.05_A": "P2_1", "its_cut_leaves_two_like_faces": true, "the_crystal": {"coordination": 8.0, "bond_A": 2.182, "bader_charge_e": 2.7, "anions": ["8 O on 4 cations at 2.18 Å, -1.35 e"]}, "layers_of_cations_from_the_top": {"coordination": [6.4, 6.7, 6.8, 6.8, 6.8, 6.8, 6.7, 6.4], "bond_A": [2.102, 2.121, 2.121, 2.123, 2.123, 2.121, 2.121, 2.102], "bader_charge_e": [2.64, 2.66, 2.66, 2.66, 2.66, 2.66, 2.66, 2.64]}, "spacings_between_them_A": [1.493, 2.095, 1.572, 2.06, 1.572, 2.095, 1.494], "their_changes_from_the_crystal's_percent": [-16.2, 17.6, -11.8, 15.6, -11.8, 17.6, -16.2], "each_face's_anions_and_any_foreign_ones_inside": {"top": ["4 O on 3 cations at 2.08 Å, -1.30 e", "1 OH on 1 cation at 2.08 Å, -0.70 e", "1 OH on 2 cations at 2.23 Å, -0.71 e", "1 OH2 on 1 cation at 2.22 Å, +0.03 e"], "bottom": ["4 O on 3 cations at 2.08 Å, -1.30 e", "1 OH on 1 cation at 2.08 Å, -0.70 e", "1 OH on 2 cations at 2.23 Å, -0.71 e", "1 OH2 on 1 cation at 2.22 Å, +0.02 e"]}, "cell_A": [[5.04, 0.0, 0.0], [0.0, 7.127, 0.0], [0.0, 0.0, 31.8]], "fractional_positions": {"H": "0.5602 0.7119 0.7804; 0.4056 0.4325 0.7612; 0.1682 0.2832 0.7581; 0.8234 0.4629 0.7277; 0.3227 0.2869 0.2723; 0.6674 0.4665 0.2418; 0.9050 0.3173 0.2387; 0.0605 0.0381 0.2196", "O": "0.3601 0.2941 0.7581; 0.5171 0.6395 0.7559; 0.8381 0.3564 0.7090; 0.2267 0.9804 0.7056; 0.7154 0.9898 0.6994; 0.3271 0.4893 0.6821; 0.8311 0.6910 0.6665; 0.2282 0.1952 0.6387; 0.7270 0.2222 0.6382; 0.3217 0.8083 0.6363; 0.2292 0.4937 0.5920; 0.8332 0.8920 0.5918; 0.7322 0.5139 0.5887; 0.3389 0.0117 0.5636; 0.8421 0.2177 0.5507; 0.2288 0.7168 0.5253; 0.3470 0.3430 0.5235; 0.7274 0.7316 0.5220; 0.2272 0.0182 0.4779; 0.8469 0.4067 0.4765; 0.7287 0.0330 0.4747; 0.3418 0.5321 0.4493; 0.8388 0.7380 0.4364; 0.2319 0.2359 0.4113; 0.3330 0.8578 0.4082; 0.7289 0.2560 0.4079; 0.8214 0.9413 0.3637; 0.2263 0.5276 0.3617; 0.7276 0.5545 0.3613; 0.3304 0.0588 0.3335; 0.8267 0.2605 0.3179; 0.2148 0.7599 0.3006; 0.7261 0.7695 0.2943; 0.3375 0.3935 0.2909; 0.0168 0.1104 0.2441; 0.8593 0.4556 0.2418", "Hf": "0.4740 0.7554 0.6963; 0.4688 0.2124 0.6930; 0.9751 0.9660 0.6506; 0.9863 0.4515 0.6448; 0.4823 0.2600 0.5841; 0.4779 0.7429 0.5795; 0.9782 0.4851 0.5342; 0.9778 0.9673 0.5306; 0.4777 0.7824 0.4694; 0.4782 0.2647 0.4658; 0.9775 0.0069 0.4204; 0.9821 0.4897 0.4159; 0.4858 0.2983 0.3552; 0.4747 0.7838 0.3494; 0.9680 0.5374 0.3069; 0.9735 0.9943 0.3037"}}, "notes_on_the_results": {"doubts": ["This film has left the phase that it was cut from, so its values are those of what it became, and its energy for each area isn't that phase's surface energy. ", "The bare film leaves this phase, so the energy of the change from it includes that, and is only rough. "]}, "run_times": ["a crystal's r²SCAN+rVV10 relaxation in VASP, with steps from PET-MAD, 6 runs (12 atoms): 264 to 519 s each on 8 vCPUs (AMD EPYC).", "a search of the faces with the learned potential PET-MAD, 5 runs (48 to 60 atoms): 298 to 914 s each on 16 vCPUs (AMD EPYC).", "a film's r²SCAN+rVV10 relaxation in VASP, with steps from PET-MAD, 26 runs (48 to 60 atoms): 314 to 2,229 s each on 16 vCPUs (AMD EPYC, Intel Xeon).", "relaxations with the learned potential PET-MAD, 4 runs (48 to 60 atoms): 67 to 173 s each on 8 vCPUs (AMD EPYC, Intel Xeon).", "a film's single points in VASP, in r²SCAN+rVV10, r²SCAN, PBEsol and the LDA, with Bader's charges by critic2, 2 runs (48 to 60 atoms): 440 to 763 s each on 16 vCPUs (AMD EPYC, Intel Xeon).", "a film's one-shot HSE06 single point in VASP, after one in r²SCAN+rVV10, 2 runs (48 to 60 atoms): 678 to 989 s each on 16 vCPUs (AMD EPYC).", "a crystal's single points in VASP, in r²SCAN+rVV10, r²SCAN, PBEsol and the LDA, with Bader's charges by critic2, 2 runs (12 atoms): 151 to 262 s each on 8 vCPUs (AMD EPYC).", "a crystal's one-shot HSE06 single point in VASP, after one in r²SCAN+rVV10, 3 runs (12 atoms): 135 to 154 s each on 8 vCPUs (AMD EPYC).", "a crystal's r²SCAN+rVV10 relaxation in VASP, with steps from PET-MAD, 3 runs (12 to 24 atoms): 415 to 482 s each on 16 vCPUs (AMD EPYC).", "a crystal's single points in VASP, in r²SCAN+rVV10, r²SCAN, PBEsol and the LDA, with Bader's charges by critic2 (12 atoms): 176 s on 16 vCPUs (AMD EPYC).", "a film's HSE06 single point in VASP, after one in r²SCAN+rVV10 (48 atoms): 4,275 s on 32 vCPUs (AMD EPYC).", "a crystal's HSE06 single point in VASP, after one in r²SCAN+rVV10 (12 atoms): 628 s on 32 vCPUs (AMD EPYC).", "a molecule's r²SCAN+rVV10 relaxation in VASP, and its single points in the other functionals (3 atoms): 457 s on 16 vCPUs (AMD EPYC)."]}